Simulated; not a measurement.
{"formula": "Yb2Cu3(TeO3)4Cl4", "space_group": "P-1", "property": "Bader charges", "method": {"name": "r²SCAN+U+rVV10 (U = 3 eV on Cu), with Bader's analysis of the density", "program": "our DFT code", "known_error": "In our tests on over 100 crystals, our DFT code's and VASP's mean charges of an element differed by 0.01 e in the median, and by about 0.3 e at most, in perchlorates, where our DFT code's match a calculation with all the electrons."}, "notes": ["Sites are numbered by element in the order of the structure's list, and are given only where an element's atoms differ by 0.05 e or more.", "A Bader charge is not an oxidation state: in a salt it's usually smaller, and in an alloy it also counts how the atoms share the space.", "Our own script averages the atoms' charges, and gives any maximum of the density on a bond between two like atoms of a non-metal or metalloid to those atoms.", "The values leave out spin–orbit coupling.", "The remaining notes are on the crystal's structure and ground state.", "r²SCAN binds trivalent Yb too weakly, by about 0.6 eV for each Yb atom beyond its usual error, and divalent YbCl₂ by 0.4, in our tests against measurement. It also puts Yb's filled 4f levels too high, which narrows the gap of a compound of divalent Yb or closes it.", "Beside the open 4f shell of trivalent Ce, Eu or Yb, the gap in r²SCAN+U+rVV10 usually opens at the 4f levels, and was 4 to 8 times too narrow in our tests on five oxides.", "r²SCAN+U+rVV10 can choose the wrong magnetic order, or give one to a crystal that really has none."], "values": {"mean_charges_e": {"Yb": 2.24, "Cu": 1.18, "Te": 2.36, "Cl": -0.62, "O": -1.25}, "charges_of_unlike_sites_e": {"Cu1": 1.28, "Cu2": 1.13, "O1": -1.23, "O2": -1.29, "O3": -1.21, "O4": -1.26, "O5": -1.28, "O6": -1.21}, "mean_basin_volumes_Å3": {"Yb": 12.0, "Cu": 10.2, "Te": 18.2, "Cl": 26.0, "O": 13.1}}, "structure": {"cell": {"a": 5.433, "b": 8.098, "c": 9.118, "alpha": 82.61, "beta": 91.68, "gamma": 77.81}, "sites": [["Yb", "2i", 0.3066, 0.3297, 0.0082], ["Cu", "1a", 0, 0, 0], ["Cu", "2i", 0.3983, 0.0929, 0.7031], ["Te", "2i", 0.1774, 0.6776, 0.2482], ["Te", "2i", 0.1923, 0.7354, 0.7441], ["Cl", "2i", 0.2405, 0.9599, 0.4175], ["Cl", "2i", 0.2699, 0.3537, 0.5616], ["O", "2i", 0.0311, 0.1824, 0.1133], ["O", "2i", 0.0678, 0.5221, 0.1354], ["O", "2i", 0.1227, 0.1551, 0.835], ["O", "2i", 0.3677, 0.7923, 0.1163], ["O", "2i", 0.4068, 0.551, 0.8642], ["O", "2i", 0.4392, 0.8575, 0.7898]], "relaxed_in": "r²SCAN+U+rVV10 (U = 3 eV on Cu)", "starting_structure": "a calculated one from the Materials Project"}, "ground_state": {"method": "r²SCAN+U+rVV10", "program": "our DFT code", "energy_above_hull_meV_per_atom": 0, "magnetic_order": "antiferromagnetic"}, "notes_on_the_results": {"notes": ["The remaining notes are on the crystal's structure and ground state.", "One compound that might be among its lowest competing phases, Yb₃Cu₃(TeO₃)₄Cl₆ (from the Materials Project, space group P2/c, with 56 atoms in its primitive cell), went uncalculated, so the energy above the hull may be too low."]}, "run_times": {"this_property": ["Our DFT code, r²SCAN+U+rVV10 single point with Bader charges (50 atoms, 48 k-points, spin-polarised): 13 min on 16 vCPUs (AMD EPYC)."]}}